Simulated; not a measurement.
{"step": "Si• + H₂O → Si–OH + H", "site": "a dangling bond on Si, backed by two Si and one O", "place": "0.6 Å into the Si from interface 1, the upper (001) face of Si under Al₂O₃", "stack": "Al₂O₃ on Si(001)", "series": ["a molecule that passivates one dangling bond and frees an H atom (at H114, a dangling bond on Si, backed by two Si and one O) in a stack of Al₂O₃ on Si(001), by the molecule", "the step X• + H₂O → X–OH + H (X is the site's own atom), at the dangling bonds in a stack of Al₂O₃ on Si(001)"], "model": "The clean cell has 255 atoms and is 10.9 × 10.9 Å in the plane. It repeats 17 Å of Si and 15 Å of amorphous Al₂O₃, with no vacuum. The cell is a periodic stack of 17 Å of Si(001), at its own r²SCAN lattice in the plane, and 15 Å of amorphous Al₂O₃, of about 3.2 g/cm³. The channel's two faces have 24 Si–O and 4 Si–H bonds, and 2 Si–Si between their own atoms. The film has just enough oxygen to close every shell. The learned potentials NEP89 and PET-MAD melted the film and cooled it over about 110 ps, with restraints that kept the faces' chosen bonds, the layers and a small dipole, and kept it from crystallising. It was chosen from several such quenches for a clean gap and a weak field in the channel, in r²SCAN. r²SCAN made and undid 12 defects in it, to let it settle, and relaxed its atoms and its period. A real interface has many local structures, and this is only one model. The disorder of so small a cell leaves a built-in field of about 0.7 V/nm in the film, in HSE06, which shifts its levels with depth.", "method": "Plane-wave PAW DFT in our DFT code, with waves that fade out about a cutoff of 510 eV and end at 561, the one k-point (¼, ¼, ¼) and 0.01 eV of Gaussian smearing. A model of springs sketched routes for this step, with its possible partners and the sides from which they meet. PET-MAD and another learned potential followed those, and proposed 8 routes. The meta-GGA r²SCAN took a single point at each one's top, and relaxed the ends of the lowest 5, with all atoms free in a fixed lattice. It ran a climbing-image nudged elastic band of five inner images on 3 of them, and the one with about the lowest top is given, with a preference for the named bonds and for low ends. The screened hybrid HSE06 then relaxed that route's ends and band again. The values in the double range-separated hybrid HISS and the long-range corrected hybrid LC-ωPBE are single points on HSE06's structures. The values in r²SCAN+rVV10 and the GGA RPBE are single points on r²SCAN's structures. The periodic images of each stage's fitted dipole are removed by this study's own model of layered dielectrics. Every functional's start, top and end were solved with a search for lower electronic states. This is one step at one site of one model, and another mechanism can be lower. The energies have no vibrations, tunnelling or temperature.", "known_errors": "Against 10 measured activation energies of H₂'s reaction with dangling bonds and of the H's loss, with zero-point terms, HSE06 was 0.35 eV off on average (16% of their size). That missed our marks, but beat predicting no change between like cases. The others' mean misses were: HISS 0.36 eV (17%), r²SCAN 0.39 eV (18%). At the Si and Ge of a channel, its barriers counted from H₂ in the gas were on average 0.33 eV too low (21%), and its energies to free an H atom 0.48 eV too high (18%). Some of the measured barriers count from H₂ dissolved in the oxide, which could move that first error by 0.1 eV (6%) either way. Those are all in Si, SiGe, SiC or SiO₂, and no other material's, passivant's or step's energy was checked. In 162 cases drawn at random, a wider search from another seed found a top over 0.1 eV lower in r²SCAN for 11, by up to 1.05 eV (65% of its barrier). In 124 cases, VASP's r²SCAN barrier on the same structures differed by 0.01 eV on average (0.9%). A site alone was relaxed once from the clean stack's structure, with no search for lower forms. ", "notes": ["In HSE06 and r²SCAN the H that is given off ends bonded to Si90, and not as a free atom.", "In HSE06 and r²SCAN the program warned that an end may lie above its minimum, which would make the barrier from it too low.", "In HSE06 the path passes a well of at least 0.84 eV, so it is more than one step, and only one of its tops was climbed.", "In HSE06 the path dips at least 0.84 eV under its start on that side of the top, so the barrier from that dip is higher.", "In r²SCAN the path passes a well of at least 0.70 eV, so it is more than one step, and only one of its tops was climbed.", "In r²SCAN the path dips at least 0.70 eV under its start on that side of the top, so the barrier from that dip is higher.", "The two paths differ in whether Al132–O186 changes, so some of the functionals' spread may come from that."], "conventions": "The reaction energy is the end's less the start's. Each is this route's own local minimum, with the reactants or the products side by side, and their lowest form can lie well under it. Atoms keep their numbers in the clean stack, but for added ones and the site's own H, which follow those, and z runs across the layers. Each near atom is given in one periodic image, so a bond may cross the cell's edge. An IAO charge is an atom's charge in our DFT code's intrinsic atomic orbitals.", "bonds_in_HSE06": {"broken": ["Si82–Si90", "O256–H258"], "formed": ["Si90–H258", "Si103–O256"]}, "barrier_eV": {"HSE06": 0.29, "HISS": 0.42, "LC-ωPBE": 0.54, "r²SCAN": 0.25, "r²SCAN+rVV10": 0.26, "RPBE": 0.25}, "reverse_barrier_eV": {"HSE06": 0.75, "HISS": 0.95, "LC-ωPBE": 1.06, "r²SCAN": 0.76, "r²SCAN+rVV10": 0.75, "RPBE": 0.55}, "reaction_energy_eV": {"HSE06": -0.46, "HISS": -0.54, "LC-ωPBE": -0.52, "r²SCAN": -0.51, "r²SCAN+rVV10": -0.49, "RPBE": -0.31}, "eV over the neutral dangling bond alone and H₂O in the gas": {"start": {"HSE06": 0.03, "HISS": -0.02, "LC-ωPBE": -0.02, "r²SCAN": -0.18, "r²SCAN+rVV10": -0.4, "RPBE": 0.48}, "top": {"HSE06": 0.32, "HISS": 0.39, "LC-ωPBE": 0.52, "r²SCAN": 0.07, "r²SCAN+rVV10": -0.13, "RPBE": 0.73}, "end": {"HSE06": -0.43, "HISS": -0.56, "LC-ωPBE": -0.54, "r²SCAN": -0.69, "r²SCAN+rVV10": -0.88, "RPBE": 0.18}}, "agreement_of_the_functionals": {"spread_of_the_barrier": "0.29 eV, or 100% of HSE06's barrier", "all_give_the_reaction_energy_one_sign": true}, "paths": {"HSE06": {"distance_along_it_angstrom": [0.0, 1.42, 1.98, 3.39, 4.83, 6.05, 7.43], "uncorrected_energy_eV": [0.0, -0.66, -0.58, -0.24, -0.84, 0.31, -0.47], "lengths_angstrom": {"Si82–Si90": [2.37, 2.38, 2.38, 2.38, 2.39, 2.61, 3.05], "Si90–H258": [3.72, 4.4, 4.32, 3.42, 3.15, 1.97, 1.52], "Si103–O256": [2.54, 1.8, 1.8, 1.82, 1.71, 1.69, 1.62], "O256–H258": [0.98, 1.15, 1.07, 0.97, 0.96, 1.36, 2.57]}}, "r²SCAN": {"distance_along_it_angstrom": [0.0, 1.35, 1.88, 3.28, 4.56, 5.56, 6.94], "uncorrected_energy_eV": [0.0, -0.55, -0.65, -0.05, -0.7, 0.27, -0.52], "lengths_angstrom": {"Si82–Si90": [2.37, 2.38, 2.38, 2.38, 2.39, 2.6, 2.86], "Si90–H258": [3.69, 4.35, 4.47, 3.46, 3.01, 1.99, 1.54], "Si103–O256": [2.54, 1.82, 1.76, 1.84, 1.72, 1.7, 1.63], "Al132–O186": [2.09, 2.12, 2.09, 2.1, 2.46, 2.51, 2.42], "O256–H258": [0.98, 1.14, 1.18, 0.98, 0.97, 1.35, 2.66]}}}, "hydrogen's_vibrations_in_r²SCAN": {"moving_atoms_with_all_others_held": ["H258"], "harmonic_modes_per_cm": {"start": [675, 1218, 3366], "top": ["1245i", 730, 930], "end": [554, 648, 1853]}, "zero_point_energy_to_add_eV": {"barrier": {"H": -0.223, "D": -0.158}, "reverse_barrier": {"H": -0.087, "D": -0.061}, "reaction_energy": {"H": -0.137, "D": -0.097}}}, "rates": {"about": "Estimates as (kT/h) exp(−barrier/kT), with any zero-point term above, and with no entropy or tunnelling. They are for atoms that already lie as at that end, so the supply of a reactant isn't in them. A barrier under 0.15 eV has none, nor has a path with no top between its ends, or an end that is held or that lies over a dip. The isotope ratio is from the harmonic partition functions of the modes above. An error of 0.1 eV is a factor of 18 at 125 °C, and of 6 at 400 °C.", "reverse at 125 °C": {"log10_per_second": {"HSE06": 4.5, "HISS": 2.0, "LC-ωPBE": 0.6, "r²SCAN": 4.4, "r²SCAN+rVV10": 4.5, "RPBE": 7.1}, "spread_in_decades": 6.5, "rate_over_that_with_D_for_every_moving_H": 2.3}, "reverse at 400 °C": {"log10_per_second": {"HSE06": 8.2, "HISS": 6.7, "LC-ωPBE": 5.9, "r²SCAN": 8.1, "r²SCAN+rVV10": 8.2, "RPBE": 9.7}, "spread_in_decades": 3.8, "rate_over_that_with_D_for_every_moving_H": 1.8}}, "electrons_in_HSE06": {"gap of Si, eV": 1.13, "start": {"iao_charges": {"O256": -0.74, "H257": 0.38, "H258": 0.39, "Si103": 0.56}, "hirshfeld_spins": {"Si103": 0.48}, "localised orbitals over the valence edge of Si": [{"eV": 0.37, "spin": "up", "filling": 1.0, "largest_shares": {"Si103": 0.38, "Si92": 0.07, "O106": 0.07, "Si93": 0.06}}, {"eV": 2.23, "spin": "down", "filling": 0.0, "largest_shares": {"Si103": 0.17, "Si93": 0.04, "Si92": 0.03, "Si101": 0.03}}]}, "top": {"iao_charges": {"O256": -0.76, "H257": 0.38, "H258": 0.14, "Si103": 1.02}, "hirshfeld_spins": {"H258": 0.16, "Si82": 0.14, "Si90": 0.12, "O256": 0.11}, "localised orbitals over the valence edge of Si": [{"eV": 0.63, "spin": "up", "filling": 1.0, "largest_shares": {"H258": 0.18, "Si82": 0.15, "Si90": 0.07, "O256": 0.07}}]}, "end": {"iao_charges": {"O256": -0.84, "H257": 0.37, "H258": -0.08, "Si103": 1.05}, "hirshfeld_spins": {"Si82": 0.39, "Si90": 0.08, "Si98": 0.06}}}, "ends_in_HSE06": {"start": [{"atom": "O256", "bonds_angstrom": {"H257": 0.969, "H258": 0.978}, "bond_angles_degrees": [98.6]}, {"atom": "H257", "bonds_angstrom": {"O256": 0.969}}, {"atom": "H258", "bonds_angstrom": {"O256": 0.978}}, {"atom": "Si103", "bonds_angstrom": {"O106": 1.66, "Si93": 2.337, "Si92": 2.344}, "bond_angles_degrees": [107.0, 109.2, 112.9]}], "end": [{"atom": "O256", "bonds_angstrom": {"H257": 0.99, "Si103": 1.621}, "bond_angles_degrees": [119.1]}, {"atom": "H257", "bonds_angstrom": {"O256": 0.99}}, {"atom": "H258", "bonds_angstrom": {"Si90": 1.525}}, {"atom": "Si103", "bonds_angstrom": {"O256": 1.621, "O106": 1.661, "Si92": 2.311, "Si93": 2.348}, "bond_angles_degrees": [94.2, 104.2, 112.4, 114.9, 115.6, 116.0]}]}, "near_atoms_in_HSE06_angstrom": {"start": {"H258": [0.17, 0.62, 1.29], "O256": [-0.45, 0.63, 0.53], "Si90": [-0.52, -1.97, -1.3], "H257": [-1.21, 1.02, 0.98], "Si103": [1.17, 2.49, -0.11], "Si98": [-2.46, -1.17, -0.29], "Si93": [2.24, 0.77, -1.28], "Si85": [0.85, -0.56, -2.65], "O109": [-2.52, -1.1, 1.37], "Si101": [0.98, -2.99, 0.23], "O107": [2.36, -2.05, 0.67], "O233": [0.65, 1.29, 2.91], "O112": [0.58, -3.05, 1.87], "Si89": [-3.18, 0.74, -1.49], "O238": [-2.17, 1.21, 2.73], "Si92": [-0.43, 3.49, -1.51], "O106": [2.34, 3.55, 0.38], "Al219": [-0.79, 0.99, 3.77], "O183": [1.96, -1.11, 3.44], "Al153": [-3.63, 0.17, 2.4], "Si82": [-1.74, -3.35, -2.79], "Al170": [1.58, 2.68, 3.18], "O110": [-4.22, 1.6, 1.35], "O105": [-3.04, 3.55, 0.32], "Si99": [-4.11, 2.36, -0.11], "Si100": [-1.95, 4.68, -0.23], "O225": [0.79, 4.17, 2.76], "Al197": [-3.51, 2.61, 2.88], "O111": [-1.07, 5.29, 0.97], "Al137": [-0.92, 4.82, 2.61], "Si104": [3.45, 4.75, 0.14]}, "top, those over 0.1 Å from the start": {"H258": [0.0, 0.0, 0.0], "O256": [0.18, 1.24, 0.54], "Si90": [-0.4, -1.6, -1.08], "H257": [0.31, 1.23, 1.58], "Si103": [1.12, 2.3, -0.38], "Si93": [2.41, 0.72, -1.46], "Si85": [0.91, -0.55, -2.75], "O233": [0.57, 1.4, 2.92], "O238": [-2.26, 1.24, 2.87], "O106": [2.13, 3.33, 0.45], "Si82": [-1.65, -3.2, -2.72], "Al170": [1.62, 2.71, 3.28], "Si104": [3.25, 4.58, 0.19]}, "end, those over 0.1 Å from the start": {"H258": [0.04, -0.4, 0.07], "O256": [-0.11, 2.07, 0.77], "Si90": [-0.31, -1.5, -0.93], "H257": [0.16, 1.59, 1.58], "Si103": [1.03, 2.52, -0.3], "O107": [2.45, -2.1, 0.7], "O233": [0.68, 1.29, 3.0], "O238": [-2.21, 1.18, 2.89], "Si92": [-0.46, 3.59, -1.7], "O106": [2.2, 3.48, 0.38], "Si82": [-1.85, -3.28, -2.87], "Al170": [1.65, 2.66, 3.3], "O105": [-3.04, 3.61, 0.23], "Si104": [3.33, 4.67, 0.16]}}, "other_routes_in_r²SCAN": ["Its top lies 0.00 eV over the given one's, and in it O233–H257 also breaks and Si103–O256 doesn't change as named.", "Its top lies 0.00 eV over the given one's."], "run_times": ["r²SCAN relaxation in our DFT code (255 atoms): 63 s on 16 vCPUs (AMD EPYC).", "r²SCAN single point with a search for lower states in our DFT code, 5 runs (254 to 257 atoms): 123 to 424 s each on 16 vCPUs (AMD EPYC, Intel Xeon).", "sketches of the reaction's routes from a model of springs: 3 s on 2 vCPUs (AMD EPYC).", "searches for saddles and their ends with a learned potential, and not DFT (257 atoms): 130 s on one shared H100.", "r²SCAN single point in our DFT code, 8 runs (257 atoms): 57 to 216 s each on 16 vCPUs (AMD EPYC, AMD EPYC 9755, AMD EPYC 9R45, Intel Xeon).", "r²SCAN relaxation of a reaction's end in our DFT code, 18 runs (254 to 257 atoms): 119 to 1,181 s each on 16 vCPUs (AMD EPYC, AMD EPYC 9755, Intel Xeon, Intel Xeon 6975P-C).", "search of the reaction's routes with the learned potential PET-MAD (257 atoms): 815 s on 16 vCPUs (Intel Xeon).", "r²SCAN elastic band in our DFT code, 3 runs (257 atoms): 1,997 to 2,591 s each on 16 vCPUs (AMD EPYC, Intel Xeon).", "HSE06 relaxation in our DFT code (255 atoms): 289 s on 16 vCPUs (AMD EPYC).", "HSE06 single point with a search for lower states in our DFT code, 2 runs (255 to 257 atoms): 433 to 1,381 s each on 32 vCPUs (AMD EPYC, AMD EPYC 9755).", "HSE06 relaxation of a reaction's end in our DFT code, 2 runs (257 atoms): 702 to 2,553 s each on 16 vCPUs (AMD EPYC, Intel Xeon).", "HSE06 elastic band in our DFT code (257 atoms): 303 s on one H100.", "HSE06 single point with a search for lower states in our DFT code, 2 runs (257 atoms): 38 to 47 s each on one H100.", "HSE06 relaxation of a reaction's end in our DFT code (254 atoms): 19 s on one H200.", "HSE06 single point with a search for lower states in our DFT code (254 atoms): 30 s on one H200.", "HISS single point with a search for lower states in our DFT code, 4 runs (255 to 257 atoms): 512 to 2,420 s each on 32 vCPUs (AMD EPYC, AMD EPYC 9755, Intel Xeon).", "HISS single point with a search for lower states in our DFT code (254 atoms): 47 s on one H200.", "RPBE single point with a search for lower states in our DFT code, 5 runs (254 to 257 atoms): 111 to 305 s each on 16 vCPUs (AMD EPYC, Intel Xeon).", "r²SCAN+rVV10 single point with a search for lower states in our DFT code, 5 runs (254 to 257 atoms): 162 to 353 s each on 16 vCPUs (AMD EPYC, Intel Xeon).", "LC-ωPBE single point with a search for lower states in our DFT code, 2 runs (257 atoms): 70 to 80 s each on one H100.", "LC-ωPBE single point with a search for lower states in our DFT code, 2 runs (254 to 255 atoms): 66 to 71 s each on one H200.", "LC-ωPBE single point with a search for lower states in our DFT code (257 atoms): 5,735 s on 32 vCPUs (Intel Xeon).", "r²SCAN displacements of hydrogen in our DFT code, 3 runs (257 atoms): 301 to 571 s each on 16 vCPUs (AMD EPYC, Intel Xeon)."]}